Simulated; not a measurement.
{"material": "Sb(0001) on ReB₂(10−10) (rhenium diboride structure)", "family": "metal films on borides", "design": {"metal": "Sb(0001)", "substrate": "ReB2(10-10)"}, "interface": "Sb(0001) on ReB₂(10−10) (rhenium diboride structure)", "metal_structure": "α-arsenic", "model": "A clean film on a clean face, at 0 K. It is strained to a common cell with at least six of its atoms to a layer, and never to a smaller one or a multiple of that, even where the two lattices match, so it usually meets the face at many different sites. The work of adhesion is the work to part them, or twice the metal's surface energy if that is less. The contact angle follows from it by the Young–Dupré equation.", "method": "r²SCAN+rVV10 with PAW at 450 eV, in the DFT code. The learned potential PET-MAD searched for the face's reconstruction and the film's placing, and DFT relaxed the lowest that it found, with the ceramic's lower half held and the film's outer layers rigid. There is no dipole correction. Each material's crystal and surface energy, and an insulator's band edges, were calculated once beforehand, and aren't among this design's timed runs.", "check_against_measurements": {"summary": "The work of adhesion was compared with published wetting, mostly read at second hand (Samsonov 1973, Passerone 2006 and 2007, and others). Nearly all is of liquid drops, whose works were divided by 0.78, the median ratio of the liquids' measured tensions to the calculated surface energies. On 18 pairs, changes were 1.21 J/m² off, against 1.36 for predicting none. All 18 were calculated to wet fully, though 13 were measured at over 90°, perhaps on oxidised faces. Each value is then twice the metal's surface energy, whatever the substrate. With one disputed pair, Cu on TiB₂, the method is no better than predicting no change. The height is unchecked. Those pairs are all on TiB₂, ZrB₂ and HfB₂, so the other borides are unchecked, as are films of Sb, Bi and compounds.", "properties": {"work of adhesion": {"bar": "missed, with an error in a change of 1.21 J/m² where at most 0.45 was allowed, and 55% of signs right where 80% were needed", "least_change_taken_as_resolved": "1.3 J/m²"}}}, "work_of_adhesion_J_per_m2": 0.6, "work_to_part_J_per_m2": 1.68, "work_to_part_before_sides_relax_J_per_m2": 1.92, "work_to_part_by_PET_MAD_J_per_m2": 1.25, "given_back_as_sides_relax_J_per_m2": {"film": 0.17, "ceramic": 0.07}, "contact_angle_degrees": 0, "metal_surface_energy_J_per_m2": 0.3, "ceramic_surface_energy_mean_of_both_faces_J_per_m2": 3.74, "first_layer_above_highest_ceramic_atom_angstrom": 2.19, "first_layer_to_nearest_ceramic_atom": {"Sb–Re": {"least_angstrom": 2.6, "mean_angstrom": 2.78, "film_atoms": 8, "film_atoms_near_the_least": 7, "near_means_within_angstrom": 0.35}, "Sb–B": {"least_angstrom": 2.33, "mean_angstrom": 3.04, "film_atoms": 8, "film_atoms_near_the_least": 2, "near_means_within_angstrom": 0.35}}, "in_the_top_angstrom_of_a_cell_of_the_bare_face": "2 Re and 4 B", "area_angstrom2": 129.6, "film_principal_strains": [0.0492, -0.0479], "angle_as_laid_between_film_shortest_in_plane_bond_and_face_shortest_repeat_degrees": 0.0, "k_mesh": [3, 2, 1], "crystals": ["ReB₂ is indexed in P63/mmc, with a = 2.897 Å, c = 7.457 Å, as DFT relaxed it. It started from the Crystallography Open Database's entry 2310090, which PET-MAD relaxed first.", "Sb is indexed in R-3m, with a = 4.328 Å, c = 11.344 Å, as DFT relaxed it. It started from the Crystallography Open Database's entry 9009655, which PET-MAD relaxed first."], "structure_relaxed_by_PET_MAD": {"cell_angstrom": [[-8.692, 0.0, 0.0], [-2.897, -14.914, 0.0], [0.0, 0.0, 30.555]], "elements": ["Re", "Re", "Re", "Re", "Re", "Re", "B", "B", "B", "B", "B", "B", "B", "B", "B", "B", "B", "B", "Re", "Re", "Re", "Re", "Re", "Re", "B", "B", "B", "B", "B", "B", "B", "B", "B", "B", "B", "B", "Re", "Re", "Re", "Re", "Re", "Re", "B", "B", "B", "B", "B", "B", "B", "B", "B", "B", "B", "B", "Re", "Re", "Re", "Re", "Re", "Re", "B", "B", "B", "B", "B", "B", "B", "B", "B", "B", "B", "B", "Re", "Re", "Re", "Re", "Re", "Re", "B", "B", "B", "B", "B", "B", "B", "B", "B", "B", "B", "B", "Re", "Re", "Re", "Re", "Re", "Re", "B", "B", "B", "B", "B", "B", "B", "B", "B", "B", "B", "B", "Re", "Re", "Re", "Re", "Re", "Re", "B", "B", "B", "B", "B", "B", "B", "B", "B", "B", "B", "B", "Re", "Re", "Re", "Re", "Re", "Re", "B", "B", "B", "B", "B", "B", "B", "B", "B", "B", "B", "B", "Sb", "Sb", "Sb", "Sb", "Sb", "Sb", "Sb", "Sb", "Sb", "Sb", "Sb", "Sb", "Sb", "Sb", "Sb", "Sb", "Sb", "Sb", "Sb", "Sb", "Sb", "Sb", "Sb", "Sb", "Sb", "Sb", "Sb", "Sb", "Sb", "Sb", "Sb", "Sb", "Sb", "Sb", "Sb", "Sb", "Sb", "Sb", "Sb", "Sb", "Sb", "Sb", "Sb", "Sb", "Sb", "Sb", "Sb", "Sb"], "positions_angstrom": [[-8.69, -5.593, 5.502], [-5.793, -5.593, 5.502], [-8.69, -13.05, 5.502], [-2.896, -5.593, 5.502], [-5.793, -13.05, 5.502], [-2.896, -13.05, 5.502], [-8.69, -3.385, 5.5], [-5.793, -3.385, 5.5], [-8.69, -10.842, 5.5], [-2.896, -3.385, 5.5], [-5.793, -10.842, 5.5], [-2.896, -10.842, 5.5], [-8.69, -0.344, 5.502], [-5.793, -0.344, 5.502], [-8.69, -7.801, 5.502], [-2.896, -0.344, 5.502], [-5.793, -7.801, 5.502], [-2.896, -7.801, 5.502], [-7.242, -1.865, 6.213], [-4.345, -1.865, 6.213], [-7.242, -9.322, 6.213], [-1.448, -1.865, 6.213], [-4.345, -9.322, 6.213], [-10.14, -9.322, 6.213], [-7.242, -4.083, 6.113], [-4.345, -4.083, 6.113], [-7.242, -11.54, 6.113], [-1.447, -4.083, 6.113], [-4.345, -11.54, 6.113], [-10.139, -11.54, 6.113], [-7.242, -7.103, 6.113], [-4.345, -7.103, 6.113], [-7.242, -14.56, 6.113], [-1.447, -7.103, 6.113], [-4.345, -14.56, 6.113], [-10.139, -14.56, 6.113], [-7.243, -5.593, 7.865], [-4.346, -5.593, 7.865], [-7.243, -13.05, 7.865], [-1.448, -5.593, 7.865], [-4.346, -13.05, 7.865], [-10.14, -13.05, 7.865], [-7.243, -3.378, 7.872], [-4.346, -3.378, 7.872], [-7.243, -10.835, 7.872], [-1.448, -3.378, 7.872], [-4.346, -10.835, 7.872], [-10.14, -10.835, 7.872], [-7.243, -0.35, 7.872], [-4.346, -0.35, 7.872], [-7.243, -7.807, 7.872], [-1.448, -0.35, 7.872], [-4.346, -7.807, 7.872], [-10.14, -7.807, 7.872], [-8.692, -1.864, 8.704], [-5.794, -1.864, 8.704], [-8.692, -9.321, 8.704], [-2.897, -1.864, 8.704], [-5.794, -9.321, 8.704], [-2.897, -9.321, 8.704], [-8.692, -4.087, 8.704], [-5.794, -4.087, 8.704], [-8.692, -11.544, 8.704], [-2.897, -4.087, 8.704], [-5.794, -11.544, 8.704], [-2.897, -11.544, 8.704], [-8.692, -7.098, 8.704], [-5.794, -7.098, 8.704], [-8.692, -14.555, 8.704], [-2.897, -7.098, 8.704], [-5.794, -14.555, 8.704], [-2.897, -14.555, 8.704], [-8.692, -5.594, 10.41], [-5.79, -5.596, 10.4], [-8.688, -13.053, 10.411], [-2.902, -5.595, 10.393], [-5.786, -13.052, 10.393], [-2.899, -13.052, 10.398], [-8.692, -3.369, 10.384], [-5.795, -3.372, 10.389], [-8.691, -10.828, 10.383], [-2.896, -3.371, 10.387], [-5.796, -10.83, 10.387], [-2.896, -10.828, 10.387], [-8.691, -0.357, 10.389], [-5.793, -0.363, 10.385], [-8.692, -7.817, 10.384], [-2.894, -0.357, 10.389], [-5.797, -7.815, 10.389], [-2.898, -7.814, 10.387], [-7.244, -1.869, 11.245], [-4.343, -1.87, 11.212], [-7.248, -9.325, 11.234], [-1.445, -1.862, 11.223], [-4.349, -9.323, 11.208], [-10.135, -9.323, 11.237], [-7.244, -4.084, 11.216], [-4.346, -4.087, 11.22], [-7.242, -11.539, 11.214], [-1.452, -4.073, 11.21], [-4.346, -11.541, 11.216], [-10.139, -11.537, 11.211], [-7.246, -7.109, 11.217], [-4.348, -7.102, 11.22], [-7.239, -14.569, 11.212], [-1.45, -7.105, 11.208], [-4.344, -14.557, 11.225], [-10.14, -14.564, 11.213], [-7.253, -5.6, 12.891], [-4.351, -5.598, 12.96], [-7.238, -13.058, 12.883], [-1.455, -5.591, 12.869], [-4.337, -13.053, 12.961], [-10.132, -13.054, 12.875], [-7.255, -3.408, 12.929], [-4.351, -3.384, 12.932], [-7.261, -10.849, 12.93], [-1.436, -3.375, 12.93], [-4.346, -10.836, 12.922], [-10.121, -10.858, 12.929], [-7.236, -0.329, 12.937], [-4.351, -0.353, 12.93], [-7.263, -7.802, 12.944], [-1.435, -0.353, 12.945], [-4.352, -7.81, 12.932], [-10.13, -7.787, 12.926], [-8.668, -1.846, 13.655], [-5.809, -1.891, 13.617], [-8.704, -9.323, 13.648], [-2.896, -1.867, 13.622], [-5.807, -9.333, 13.613], [-2.883, -9.32, 13.597], [-8.7, -4.061, 13.71], [-5.809, -4.068, 13.651], [-8.69, -11.52, 13.731], [-2.887, -4.065, 13.605], [-5.803, -11.524, 13.615], [-2.884, -11.518, 13.614], [-8.698, -7.128, 13.712], [-5.811, -7.139, 13.627], [-8.685, -14.58, 13.704], [-2.891, -7.128, 13.615], [-5.803, -14.594, 13.613], [-2.876, -14.585, 13.657], [-15.774, -1.956, 16.02], [-11.542, -1.881, 16.207], [-8.845, -5.562, 15.53], [-13.205, -5.668, 15.896], [-10.741, -9.33, 16.094], [-15.033, -9.391, 16.178], [-12.848, -13.058, 15.855], [-17.248, -13.039, 15.518], [-15.448, -4.447, 17.413], [-11.118, -4.423, 17.465], [-17.257, -8.109, 17.519], [-12.942, -8.072, 17.674], [-10.713, -11.848, 17.423], [-15.066, -11.956, 17.449], [-9.379, -0.536, 17.505], [-13.722, -0.649, 17.646], [-7.123, 0.588, 19.764], [-11.469, 0.588, 19.764], [-8.934, -3.141, 19.764], [-13.279, -3.141, 19.764], [-10.744, -6.869, 19.764], [-15.09, -6.869, 19.764], [-12.555, -10.598, 19.764], [-16.901, -10.598, 19.764], [-15.573, -1.898, 21.274], [-11.227, -1.898, 21.274], [-8.692, -5.626, 21.274], [-13.038, -5.626, 21.274], [-10.503, -9.355, 21.274], [-14.849, -9.355, 21.274], [-12.314, -13.083, 21.274], [-16.66, -13.083, 21.274], [-15.332, -4.384, 23.545], [-10.986, -4.384, 23.545], [-17.142, -8.112, 23.545], [-12.796, -8.112, 23.545], [-10.262, -11.841, 23.545], [-14.607, -11.841, 23.545], [-9.175, -0.655, 23.545], [-13.521, -0.655, 23.545], [-7.123, 0.588, 25.055], [-11.469, 0.588, 25.055], [-8.934, -3.141, 25.055], [-13.279, -3.141, 25.055], [-10.744, -6.869, 25.055], [-15.09, -6.869, 25.055], [-12.555, -10.598, 25.055], [-16.901, -10.598, 25.055]]}, "structure_relaxed_by_DFT": {"cell_angstrom": [[-8.692, 0.0, 0.0], [-2.897, -14.914, 0.0], [0.0, 0.0, 30.555]], "elements": ["Re", "Re", "Re", "Re", "Re", "Re", "B", "B", "B", "B", "B", "B", "B", "B", "B", "B", "B", "B", "Re", "Re", "Re", "Re", "Re", "Re", "B", "B", "B", "B", "B", "B", "B", "B", "B", "B", "B", "B", "Re", "Re", "Re", "Re", "Re", "Re", "B", "B", "B", "B", "B", "B", "B", "B", "B", "B", "B", "B", "Re", "Re", "Re", "Re", "Re", "Re", "B", "B", "B", "B", "B", "B", "B", "B", "B", "B", "B", "B", "Re", "Re", "Re", "Re", "Re", "Re", "B", "B", "B", "B", "B", "B", "B", "B", "B", "B", "B", "B", "Re", "Re", "Re", "Re", "Re", "Re", "B", "B", "B", "B", "B", "B", "B", "B", "B", "B", "B", "B", "Re", "Re", "Re", "Re", "Re", "Re", "B", "B", "B", "B", "B", "B", "B", "B", "B", "B", "B", "B", "Re", "Re", "Re", "Re", "Re", "Re", "B", "B", "B", "B", "B", "B", "B", "B", "B", "B", "B", "B", "Sb", "Sb", "Sb", "Sb", "Sb", "Sb", "Sb", "Sb", "Sb", "Sb", "Sb", "Sb", "Sb", "Sb", "Sb", "Sb", "Sb", "Sb", "Sb", "Sb", "Sb", "Sb", "Sb", "Sb", "Sb", "Sb", "Sb", "Sb", "Sb", "Sb", "Sb", "Sb", "Sb", "Sb", "Sb", "Sb", "Sb", "Sb", "Sb", "Sb", "Sb", "Sb", "Sb", "Sb", "Sb", "Sb", "Sb", "Sb"], "positions_angstrom": [[-8.69, -5.593, 5.502], [-5.793, -5.593, 5.502], [-8.69, -13.05, 5.502], [-2.896, -5.593, 5.502], [-5.793, -13.05, 5.502], [-2.896, -13.05, 5.502], [-8.69, -3.385, 5.5], [-5.793, -3.385, 5.5], [-8.69, -10.842, 5.5], [-2.896, -3.385, 5.5], [-5.793, -10.842, 5.5], [-2.896, -10.842, 5.5], [-8.69, -0.344, 5.502], [-5.793, -0.344, 5.502], [-8.69, -7.801, 5.502], [-2.896, -0.344, 5.502], [-5.793, -7.801, 5.502], [-2.896, -7.801, 5.502], [-7.242, -1.865, 6.213], [-4.345, -1.865, 6.213], [-7.242, -9.322, 6.213], [-1.448, -1.865, 6.213], [-4.345, -9.322, 6.213], [-10.14, -9.322, 6.213], [-7.242, -4.083, 6.113], [-4.345, -4.083, 6.113], [-7.242, -11.54, 6.113], [-1.447, -4.083, 6.113], [-4.345, -11.54, 6.113], [-10.139, -11.54, 6.113], [-7.242, -7.103, 6.113], [-4.345, -7.103, 6.113], [-7.242, -14.56, 6.113], [-1.447, -7.103, 6.113], [-4.345, -14.56, 6.113], [-10.139, -14.56, 6.113], [-7.243, -5.593, 7.865], [-4.346, -5.593, 7.865], [-7.243, -13.05, 7.865], [-1.448, -5.593, 7.865], [-4.346, -13.05, 7.865], [-10.14, -13.05, 7.865], [-7.243, -3.378, 7.872], [-4.346, -3.378, 7.872], [-7.243, -10.835, 7.872], [-1.448, -3.378, 7.872], [-4.346, -10.835, 7.872], [-10.14, -10.835, 7.872], [-7.243, -0.35, 7.872], [-4.346, -0.35, 7.872], [-7.243, -7.807, 7.872], [-1.448, -0.35, 7.872], [-4.346, -7.807, 7.872], [-10.14, -7.807, 7.872], [-8.692, -1.864, 8.704], [-5.794, -1.864, 8.704], [-8.692, -9.321, 8.704], [-2.897, -1.864, 8.704], [-5.794, -9.321, 8.704], [-2.897, -9.321, 8.704], [-8.692, -4.087, 8.704], [-5.794, -4.087, 8.704], [-8.692, -11.544, 8.704], [-2.897, -4.087, 8.704], [-5.794, -11.544, 8.704], [-2.897, -11.544, 8.704], [-8.692, -7.098, 8.704], [-5.794, -7.098, 8.704], [-8.692, -14.555, 8.704], [-2.897, -7.098, 8.704], [-5.794, -14.555, 8.704], [-2.897, -14.555, 8.704], [-8.692, -5.591, 10.416], [-5.795, -5.594, 10.42], [-8.69, -13.051, 10.415], [-2.901, -5.593, 10.423], [-5.789, -13.05, 10.423], [-2.898, -13.048, 10.418], [-8.692, -3.368, 10.382], [-5.797, -3.372, 10.383], [-8.692, -10.828, 10.382], [-2.895, -3.37, 10.382], [-5.796, -10.828, 10.383], [-2.894, -10.826, 10.383], [-8.689, -0.357, 10.384], [-5.794, -0.36, 10.381], [-8.691, -7.814, 10.382], [-2.894, -0.358, 10.385], [-5.798, -7.815, 10.385], [-2.897, -7.816, 10.384], [-7.246, -1.866, 11.231], [-4.349, -1.868, 11.211], [-7.255, -9.323, 11.23], [-1.439, -1.86, 11.222], [-4.346, -9.32, 11.211], [-10.13, -9.32, 11.23], [-7.246, -4.08, 11.222], [-4.347, -4.081, 11.226], [-7.243, -11.535, 11.222], [-1.447, -4.073, 11.221], [-4.344, -11.535, 11.226], [-10.137, -11.536, 11.219], [-7.246, -7.106, 11.225], [-4.348, -7.106, 11.23], [-7.242, -14.568, 11.221], [-1.449, -7.107, 11.219], [-4.341, -14.561, 11.233], [-10.139, -14.564, 11.218], [-7.253, -5.599, 12.903], [-4.348, -5.595, 12.958], [-7.237, -13.057, 12.889], [-1.46, -5.592, 12.885], [-4.338, -13.048, 12.96], [-10.134, -13.052, 12.887], [-7.266, -3.378, 12.914], [-4.356, -3.354, 12.93], [-7.278, -10.83, 12.924], [-1.423, -3.361, 12.935], [-4.341, -10.799, 12.937], [-10.107, -10.835, 12.922], [-7.226, -0.354, 12.916], [-4.367, -0.368, 12.937], [-7.273, -7.814, 12.932], [-1.431, -0.371, 12.943], [-4.35, -7.836, 12.948], [-10.113, -7.81, 12.919], [-8.67, -1.843, 13.635], [-5.812, -1.884, 13.607], [-8.698, -9.317, 13.636], [-2.895, -1.859, 13.605], [-5.816, -9.32, 13.602], [-2.872, -9.317, 13.598], [-8.693, -4.052, 13.693], [-5.811, -4.045, 13.596], [-8.692, -11.519, 13.716], [-2.887, -4.046, 13.538], [-5.806, -11.506, 13.538], [-2.879, -11.504, 13.56], [-8.693, -7.12, 13.697], [-5.816, -7.14, 13.593], [-8.693, -14.582, 13.68], [-2.886, -7.134, 13.567], [-5.805, -14.599, 13.574], [-2.872, -14.592, 13.62], [-15.732, -1.935, 16.0], [-11.537, -1.924, 16.205], [-8.818, -5.542, 15.492], [-13.254, -5.637, 15.918], [-10.751, -9.354, 16.092], [-15.043, -9.442, 16.155], [-12.822, -13.02, 15.881], [-17.251, -13.036, 15.478], [-15.502, -4.41, 17.418], [-11.116, -4.448, 17.44], [-17.242, -8.037, 17.408], [-12.964, -8.023, 17.6], [-10.671, -11.856, 17.422], [-15.103, -12.002, 17.438], [-9.39, -0.51, 17.439], [-13.669, -0.539, 17.604], [-7.132, 0.573, 19.708], [-11.478, 0.573, 19.708], [-8.943, -3.155, 19.708], [-13.289, -3.155, 19.708], [-10.754, -6.884, 19.708], [-15.1, -6.884, 19.708], [-12.564, -10.612, 19.708], [-16.91, -10.612, 19.708], [-15.582, -1.912, 21.218], [-11.237, -1.912, 21.218], [-8.702, -5.641, 21.218], [-13.047, -5.641, 21.218], [-10.512, -9.369, 21.218], [-14.858, -9.369, 21.218], [-12.323, -13.098, 21.218], [-16.669, -13.098, 21.218], [-15.341, -4.398, 23.489], [-10.995, -4.398, 23.489], [-17.152, -8.126, 23.489], [-12.806, -8.126, 23.489], [-10.271, -11.855, 23.489], [-14.617, -11.855, 23.489], [-9.184, -0.67, 23.489], [-13.53, -0.67, 23.489], [-7.132, 0.573, 24.999], [-11.478, 0.573, 24.999], [-8.943, -3.155, 24.999], [-13.289, -3.155, 24.999], [-10.754, -6.884, 24.999], [-15.1, -6.884, 24.999], [-12.564, -10.612, 24.999], [-16.91, -10.612, 24.999]]}, "work_of_adhesion_is_capped": "The calculated work to part is larger than the metal's own work of cohesion, so the work of adhesion is the latter. The work to part is the interface's, and a margin of under about 0.1 J/m² doesn't settle which would break first.", "run_times": ["search of a film's placings with PET-MAD (192 atoms): 140 s on 16 vCPUs (AMD EPYC).", "r²SCAN+rVV10 relaxation of a slab, 5 runs (48 to 192 atoms): 40 to 646 s each on 16 vCPUs (AMD EPYC, Intel Xeon)."]}